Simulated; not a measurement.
{"property": "XPS core-level shifts at a defect", "host": "β-Si₃N₄", "formula": "Si3N4", "space_group": "P6_3/m", "defect": "C on a site of Si next to an interstitial H", "symbol": "C_Si–H_i(+1)", "charge": 1, "series": ["Core-level shifts of C in β-Si₃N₄", "Core-level shifts of the host's atoms around a guest on a site of Si next to an interstitial H in β-Si₃N₄"], "method": "Every value is calculated by DFT, and not measured, in the plane-wave PAW program VASP 6.6.1. The cell has 168 sites, on a lattice from r²SCAN in our DFT code, with one mean-value k-point, a cutoff of 410 eV and the PAW files C, H, N and Si_GW. The start is the lowest state of this charge in an earlier search of many sites, shapes and spins, in r²SCAN and HSE06. Its relaxation is in the meta-GGA r²SCAN, as a closed shell. That state's bonds, charges and core levels are used to choose at most three atoms, within 5.5 Å of the defect. On that structure, r²SCAN, the screened hybrid HSE06 and the GGA PBEsol give each one's binding energy as the difference of two total energies (ΔSCF), without and with a whole core hole. Its electron leaves the cell, the valence electrons relax, and the atoms and the other core electrons are held. The hole has no spin, and there is no spin–orbit coupling. Such an energy holds a constant of the PAW file, so only its shift is given, from a reference in the same supercell. Our own code aligns each cell with the perfect one by its far atoms' core levels, and takes out the potential of a charged defect's images, as Kumagai and Oba's point charges (Phys. Rev. B 89, 195205) in the crystal's calculated static permittivity. Bader charges are from critic2, with the smooth valence density summed in the whole density's basins, so they can differ from all-electron ones. The warm-ups start from neutral atoms' density, which in a charged cell draws a harmless warning from VASP's mixer (BRMIX).", "definitions": "A positive shift is to a higher binding energy. It's that between two peaks of one sample, with one Fermi level, in the limit of few defects. A defect that moves the Fermi level also moves all the peaks together, which isn't counted. A charged defect's own potential is counted, with no screening by free carriers or by a nearby defect of the other sign. The initial-state part is from the Kohn–Sham core level in the ground state, and the screening part is the rest, which is negative where the electrons screen the hole better than at the reference. The final state is the one that an SCF with a closed shell reached, and there are no satellites, widths or intensities. Few atoms lie beside a dilute defect, so a shift doesn't show that its peak could be seen. A small v is a vacancy.", "lab_check": "This method missed its lab check, whose mark was a mean miss of 25%. On 36 shifts of a host's atom with one or two known bonds changed, r²SCAN's mean miss was 0.63 eV, or 56% of the measured shifts' mean size (59% in HSE06 and 52% in PBEsol). Of the 34 that were measured at 0.3 eV or more, it gave 33 the right sign and 1 almost no shift, but it gave the smaller shift of Si–H in silicon the wrong sign. All are lines of O, C, Si, Ge or As, so no metal's line was checked, and none was measured at a lone defect in a bulk crystal. They are of the same bond at a surface, at an interface or in a film, where its strain, screening and charge differ. Our shift was too large in 13 of the 14 where our defect was charged (mostly O–H), and too small in 15 of the 22 where it was neutral. On 6 shifts between two forms of a guest, mostly in heavily doped or implanted samples, r²SCAN's mean miss was 2.55 eV (89%), with every sign right. Most of that miss is from two shifts in SiO₂ between forms of opposite charge, which it made about 2.5 times too large.", "known_error": "In our tests in r²SCAN, a cell about twice as large moved 35 shifts at 16 charged defects by a mean 0.02 eV (1.5% of their mean size) and at most 0.08, and 12 shifts at 6 neutral ones by a mean 0.04 eV (6%) and at most 0.15, at a deep defect in silicon. A cutoff of 600 eV with harder PAW files for the light elements moved 20 shifts by a mean 0.01 eV (0.7%). Like atoms' core levels in the perfect cells differ by up to 0.04 eV, and mostly by under 0.01, so a shift of under 0.1 eV means little. Searching 61 defects again, with three times the random moves, found a lower state at 7 of their 183 stable charges (4%).", "notes": ["H has no core level."], "lines": [{"line": "C 1s", "atom": "C1", "which": "the defect's own C", "neighbours_in_r²SCAN": "3 N at 1.37 to 1.41 Å", "Bader_charge_in_r²SCAN_e": 1.55, "against": "the line of C_Si(0) in the same crystal", "note": "With the hole the lowest empty level lies only 0.17 eV in PBEsol above the highest filled one, at this k-point, and the far atoms feel only part of the charge that they do of a hole in the perfect crystal (69% in r²SCAN and 67% in PBEsol). So some charge may have fallen towards that hole, or another final state may lie close by, and this shift is less sure.", "shift_eV": {"r²SCAN": 0.01, "HSE06": 0.25, "PBEsol": -0.17}, "agreement_between_methods": "The three methods disagree on the sign. They span 0.42 eV, or 293% of their mean size.", "parts_in_r²SCAN_eV": {"initial_state": 0.22, "screening": -0.21}, "alignment_and_images_included_in_r²SCAN_eV": 0.44, "reference_sites_in_r²SCAN": [{"neighbours": "4 N at 1.52 to 1.54 Å", "Bader_charge_e": 1.2}]}, {"line": "N 1s", "atom": "N3", "which": "an N that is bonded to H, and is on or near a site of its own, 1.0 Å from the nearest part of the defect", "neighbours_in_r²SCAN": "1 H at 1.01 Å and 2 Si at 1.70 Å", "Bader_charge_in_r²SCAN_e": -1.99, "against": "the line of N on the same kind of site in the perfect crystal", "shift_eV": {"r²SCAN": 0.37, "HSE06": 0.34, "PBEsol": 0.3}, "shift_from_the_mean_line_of_all_its_sites_eV": {"r²SCAN": 0.06, "HSE06": 0.04, "PBEsol": 0.01}, "agreement_between_methods": "The three methods agree on the sign. They span 0.07 eV, or 21% of their mean size.", "parts_in_r²SCAN_eV": {"initial_state": 0.09, "screening": 0.28}, "alignment_and_images_included_in_r²SCAN_eV": 0.36, "reference_sites_in_r²SCAN": [{"share": 0.75, "neighbours": "3 Si at 1.73 to 1.74 Å", "Bader_charge_e": -2.31, "shift_from_the_mean_eV": 0.1}, {"is_this_atom's": true, "share": 0.25, "neighbours": "3 Si at 1.73 Å", "Bader_charge_e": -2.31, "shift_from_the_mean_eV": -0.3}]}, {"line": "N 1s", "atom": "N4", "which": "of the N at and around the defect, the one with the largest initial-state shift, which is on or near a site of its own, 1.4 Å from the nearest part of the defect", "neighbours_in_r²SCAN": "1 C at 1.37 Å and 2 Si at 1.82 Å", "Bader_charge_in_r²SCAN_e": -1.85, "against": "the line of N on the same kind of site in the perfect crystal", "shift_eV": {"r²SCAN": 2.01, "HSE06": 2.05, "PBEsol": 1.9}, "shift_from_the_mean_line_of_all_its_sites_eV": {"r²SCAN": 2.11, "HSE06": 2.15, "PBEsol": 2.0}, "agreement_between_methods": "The three methods agree on the sign. They span 0.15 eV, or 8% of their mean size.", "parts_in_r²SCAN_eV": {"initial_state": 2.25, "screening": -0.24}, "alignment_and_images_included_in_r²SCAN_eV": 0.36, "reference_sites_in_r²SCAN": [{"is_this_atom's": true, "share": 0.75, "neighbours": "3 Si at 1.73 to 1.74 Å", "Bader_charge_e": -2.31, "shift_from_the_mean_eV": 0.1}, {"share": 0.25, "neighbours": "3 Si at 1.73 Å", "Bader_charge_e": -2.31, "shift_from_the_mean_eV": -0.3}]}], "structure_in_r²SCAN": {"shape": "One C lies 0.72 Å from a 4-fold site of Si, with 3 N at 1.37 to 1.41 Å. One H lies between the sites, with 1 N at 1.01 Å. Those two atoms are 2.17 Å apart.", "largest_force_eV_per_Å": 0.02, "triplet_above_the_closed_shell_at_this_structure_and_k_point_eV": 3.28, "nearest_and_most_shifted_atoms": {"columns": "atom, x, y and z (Å from the defect's middle), Bader charge (e), and initial-state shift (eV; C 1s, N 1s and Si 2p) from its own site in the perfect crystal, or for one of the defect's own atoms from its reference", "rows": ["C1 -0.045 -1.005 -0.407 +1.55 +0.22", "H2 0.046 1.006 0.407 +0.44 –", "N3 0.141 1.619 -0.386 -1.99 +0.09", "N4 1.327 -1.088 -0.400 -1.85 +2.25", "N5 -0.732 -0.975 -1.627 -1.81 +2.03", "N6 -0.732 -0.972 0.829 -1.81 +2.12", "N7 0.107 1.393 2.428 -2.30 +0.78", "Si8 -1.294 2.541 -0.408 +3.09 +0.12", "Si9 1.749 2.184 -0.415 +3.09 +0.14", "Si10 -0.043 -0.335 2.436 +3.06 +1.06", "N11 2.542 1.649 1.034 -2.31 +0.43", "Si12 -2.308 -1.848 -1.807 +3.08 +0.70", "Si13 -2.312 -1.848 1.007 +3.07 +0.72", "Si14 2.330 -1.467 -1.871 +3.08 +0.77", "Si15 2.328 -1.471 1.071 +3.08 +0.80", "N16 -2.652 1.463 -0.399 -2.31 +0.37", "Si17 -0.040 -0.306 -3.206 +3.07 +0.97"]}, "references": {"C_Si(0)": "One C lies on a 4-fold site of Si, with 4 N at 1.52 to 1.54 Å."}, "primitive_cell_Å": ["0.0000 0.0000 -2.9061", "3.8027 -6.5865 0.0000", "-7.6055 0.0000 0.0000"], "supercell_matrix": [[0, 2, 1], [0, 1, -1], [-4, -1, 0]], "nearest_image_Å": 13.2}, "run_times": ["r²SCAN relaxation in VASP, with core levels and a triplet's single point (169 atoms): 787 s on 16 vCPUs (AMD EPYC).", "r²SCAN relaxation of the perfect cell in VASP, with core levels and Bader charges (168 atoms): 447 s on 16 vCPUs (AMD EPYC).", "r²SCAN relaxation in VASP, with core levels, a triplet's single point and Bader charges (168 atoms): 821 s on 16 vCPUs (AMD EPYC).", "r²SCAN single point in VASP, and its Bader charges in critic2, 3 runs (168 to 169 atoms): 226 to 309 s each on 16 vCPUs (AMD EPYC).", "r²SCAN single points without a core hole and with each, in VASP, from a semilocal warm-up, 3 runs (168 to 169 atoms): 730 to 1,251 s each on 16 vCPUs (AMD EPYC).", "HSE06 single point without a core hole, in VASP, from a semilocal warm-up, 3 runs (168 to 169 atoms): 684 to 1,071 s each on 16 vCPUs (AMD EPYC, Intel Xeon).", "HSE06 single point with a core hole, in VASP, from a semilocal warm-up, 6 runs (168 to 169 atoms): 713 to 1,046 s each on 16 vCPUs (AMD EPYC, Intel Xeon).", "PBEsol single points without a core hole and with each, in VASP, from a semilocal warm-up, 3 runs (168 to 169 atoms): 242 to 508 s each on 16 vCPUs (AMD EPYC, Intel Xeon).", "PBEsol single point without a core hole, in VASP, from a semilocal warm-up (168 atoms): 168 s on 16 vCPUs (AMD EPYC)."]}